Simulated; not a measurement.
{"formula": "LaRhSn3", "space_group": "P2/m", "property": "Mössbauer parameters", "of": {"nucleus": "119Sn"}, "method": {"name": "r²SCAN", "program": "dft", "known_error": "In our tests its isomer shifts missed 27 measured ones by 0.12 mm/s on average, and its splittings were typically a quarter off, and too large for tin(II)."}, "notes": ["The parameters are for atoms at rest. Velocities are for the γ ray of 23.87 keV. The splitting has the sign of eQVzz, for the excited level's tabulated quadrupole moment Q of −132 mb (Stone, IAEA, INDC(NDS)-0833, 2021). A site's number counts its element's sites in the structure's order.", "The isomer shift is against CaSnO₃ or SnO₂, from the density at the nucleus by a straight line that is fitted to the measured shifts of 27 sites. How well it ranks similar crystals hasn't been tested.", "Spin–orbit coupling is left out, which can move the gradients at and beside Sn. In our tests it moved some heavy elements' by next to nothing, and Bi's in Bi₂Se₃ by over half."], "caution": "The crystal's structure or ground state is in some doubt; see the notes after the results.", "values": {"sites": {"Sn1": {"isomer_shift_mm_per_s": 1.91, "quadrupole_splitting_mm_per_s": -1.67, "Vzz_1e21_V_per_m2": 20.1, "asymmetry": 0.12, "Vzz_axis": "along a"}, "Sn2": {"isomer_shift_mm_per_s": 1.92, "quadrupole_splitting_mm_per_s": -1.53, "Vzz_1e21_V_per_m2": 18.5, "asymmetry": 0.01, "Vzz_axis": "along b"}, "Sn3": {"isomer_shift_mm_per_s": 1.89, "quadrupole_splitting_mm_per_s": -0.94, "Vzz_1e21_V_per_m2": 11.3, "asymmetry": 0.16, "Vzz_axis": "along a"}}, "mean_isomer_shift_mm_per_s": 1.91}, "structure": {"cell": {"a": 4.585, "b": 4.542, "c": 12.545, "beta": 100.51}, "sites": [["La", "2m", 0.1675, 0, 0.3337], ["Rh", "2n", 0.39, 0.5, 0.7772], ["Sn", "2m", 0.4415, 0, 0.8846], ["Sn", "2n", 0.0573, 0.5, 0.1164], ["Sn", "2n", 0.2846, 0.5, 0.5695]], "relaxed_in": "r²SCAN", "starting_structure": "a calculated one from the Alexandria database"}, "ground_state": {"method": "r²SCAN", "program": "dft", "energy_above_hull_meV_per_atom": 26, "magnetic_order": "none"}, "notes_on_the_results": {"notes": ["By Löwdin's projections, Sn1's valence shell holds 1.38 s and 2.61 p electrons, of which the p orbital along the axis of Vzz holds 0.78 electrons, and the two across it 0.92 each on average; Sn2's valence shell holds 1.39 s and 2.63 p electrons, of which the p orbital along the axis of Vzz holds 0.79 electrons, and the two across it 0.92 each on average; Sn3's valence shell holds 1.36 s and 2.87 p electrons, of which the p orbital along the axis of Vzz holds 0.85 electrons, and the two across it 1.01 each on average. These counts move charge from anions to cations, so they compare only between sites with like neighbours, and to about 0.03 electron. In our tests an imbalance of under 0.2 electron followed the gradient poorly. In a few test crystals an s electron was worth about +3.6 mm/s of shift, and a p electron −0.4.", "The remaining notes are on the crystal's structure and ground state.", "The crystal's structure is within 0.1 Å of space group Cmmm.", "Another structure of this formula, one built by analogy with a form of LaRhGe₃, in space group I4mm, lies 20 meV per atom below the crystal."]}, "run_times": {"this_property": ["r²SCAN single point with electric field gradients, 2 runs (10 atoms): 30 s (792 k-points) and 79 s (1,540 k-points) on 16 vCPUs (Intel Xeon).", "r²SCAN single point (10 atoms, 336 k-points): 35 s on 16 vCPUs (Intel Xeon).", "Together these used 38 vCPU-minutes."]}}